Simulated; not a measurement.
{"formula": "CdZn2S3", "space_group": "Cc", "property": "point defect", "of": {"defect": "Cr on Zn's site", "site": ["Zn", "4a", 0.0017, 0.2547, 0.5038]}, "method": {"name": "HSE06 supercell at one k-point, with the atoms held where r²SCAN left them after a search in PBEsol, and corrected for its size", "program": "VASP 6.6.1, with our DFT code for the band gap and the permittivities, and pydefect 0.10.1 for the correction", "known_error": "Twelve levels of V to Ni in five semiconductors, none an oxide or halide, lay 0.2 eV too near the valence band on average and up to 0.75."}, "notes": ["Only the nearest neighbours are listed, so longer bonds may be left out.", "The remaining notes are on the crystal's structure and ground state.", "The gap in r²SCAN is typically 20 to 30% too narrow, by our tests."], "caution": "Some of these results are doubtful; see the notes after them.", "structure": {"cell": {"a": 6.787, "b": 11.804, "c": 6.76, "beta": 109.08}, "sites": [["Cd", "4a", 0, 0.0869, 0], ["Zn", "4a", 0.0004, 0.417, 0.0028], ["Zn", "4a", 0.0017, 0.2547, 0.5038], ["S", "4a", 0.1053, 0.4185, 0.3696], ["S", "4a", 0.1357, 0.2625, 0.8717], ["S", "4a", 0.1386, 0.0947, 0.3946]], "relaxed_in": "r²SCAN", "starting_structure": "a calculated one from the Alexandria database"}, "values": {"host_band_gap_eV": 2.82, "stable_charges": [1, 0, -1], "transition_levels": [{"charges": "+1/0", "above_valence_band_eV": 0.81, "below_conduction_band_eV": 2.01}, {"charges": "0/-1", "above_valence_band_eV": 2.72, "below_conduction_band_eV": 0.09}]}, "ground_state": {"method": "r²SCAN", "program": "our DFT code", "energy_above_hull_meV_per_atom": 10, "magnetic_order": "none"}, "notes_on_the_results": {"notes": ["Charges from +4 to −2 were calculated, in a supercell of 48 atoms whose images lie 10.3 Å apart. There, at one mean-value k-point, away from Γ, VASP relaxed 37 defect structures with PBEsol, and then, with r²SCAN, the best at each charge that the defect held. A relaxation stops, often at its first step in the second functional, once it is predicted to gain under 4 meV more in the first or 8 meV in the second, and that gain is counted. One that runs out of steps may have up to 50 meV left. The size correction (after Kumagai and Oba) uses a static permittivity of 8.8 to 8.9 by axis. Of two sites it is on the one that is lowest at a charge of +4, by 0.01 eV in PBEsol. Its other charges were started only there, and on another site its levels may differ.", "VASP then ran HSE06 on six of the defect's structures and on the perfect cell, with the atoms held. Those are the states that were stable in r²SCAN or might become so, with any other spin that lay lowest in PBEsol but that neither of the two could hold, and the hybrid hasn't tested any other charge. The valence-band top is the perfect cell's highest level, moved by r²SCAN's step from its k-point to the true top, and the gap of 2.8 eV is HSE06's by our DFT code.", "As the Fermi level rises through the gap, the defect's charge goes from +1 to 0, then −1. (+1/0) lies 0.81 eV above the valence-band top and 2.01 eV below the conduction-band bottom. (0/−1) lies 2.72 eV above the valence-band top and 0.09 eV below the conduction-band bottom.", "Counting from the valence-band top, the study from r²SCAN's energies, in the same gap, has (+2/+1) at 0.33 eV; (+1/0) at 1.16 eV; (0/−1) at 2.61 eV.", "At a charge of +1, with three unpaired electrons and 91% of the atoms' spin on one Cr, it has 4 S at 2.30 to 2.33 Å, where Zn had 4 S at 2.33 to 2.36 Å. At a charge of 0, with four unpaired electrons and 96% of the atoms' spin on one Cr, it has 4 S at 2.39 to 2.41 Å, where Zn had 4 S at 2.33 to 2.36 Å. At a charge of −1, with five unpaired electrons and 94% of the atoms' spin on one Cr, it has 4 S at 2.44 Å, where Zn had 4 S at 2.33 to 2.36 Å.", "In HSE06 some of the charge is in a band at a charge of +4 and −2, so those are left out.", "At a charge of +2 at least one starting structure didn't settle, or rearranged the whole cell, and is left out. Where Cr has a partly filled d or f shell, its levels are less sure, since its structures and spins come from semilocal functionals, and a hybrid too can misplace such a shell.", "The level (0/−1) lies so near the conduction-band bottom that the charge −1 may not be stable. HSE06 often makes so wide a gap too narrow, by a few tenths of an eV or, in the widest, by over 2 eV, so levels may lie further from one edge or both than is given, and one just inside the true gap may be missed."]}, "run_times": {"this_property": ["Our DFT code, r²SCAN single point (12 atoms, 36 k-points): 7 s on 4 vCPUs (AMD EPYC 9R45).", "Our DFT code, HSE06 single point (12 atoms, 36 k-points): 59 s on 16 vCPUs (AMD EPYC).", "Our DFT code, r²SCAN single point with band energies (12 atoms, 80 k-points, bands at 4 k-points): 21 s on 4 vCPUs (AMD EPYC).", "Our DFT code, r²SCAN DFPT Γ-point phonons, permittivity and Born charges with their ground state (12 atoms, 4×4×4 k-mesh, further k-points of its own for the field's response): 87 s on 16 vCPUs (AMD EPYC).", "pydefect, finite-size charge corrections, 43 runs: 2 to 3 s each on 4 vCPUs, summing to 1.7 min.", "Its runs, timed or not, include those on the perfect crystal, and the semilocal search for the defect's structures."]}}